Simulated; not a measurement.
{"formula": "Rb2AuNpO6", "space_group": "I4/mmm", "property": "relaxed structure and formation energy", "method": {"name": "r²SCAN", "program": "dft", "known_error": "On compounds of Pa to Cm in our tests, with or without rVV10, it missed over 50 measured formation enthalpies by 0.07 to 0.08 eV per atom and 147 volumes by 2.2% on average."}, "notes": ["A learned potential took the relaxation's first steps, and DFT finished it. No distortion of lower symmetry was looked for, except any that an order of spins or orbitals brings, so the crystal may be unstable against one.", "The values with spin–orbit coupling rest on a further run, with no atom moved. All the others leave it out. With Pa to Cm we haven't tested the coupling's effect on the formation energy against measurement, and it can differ much between functionals and between programs.", "The hull is built from a list of measured and predicted phases of these elements, in the same method. Most of those were relaxed by a learned potential and then loosely by DFT, which in a few left the potential's cell as it was.", "In our tests the cohesive energies of 22 transition metals missed by 0.4 eV per atom on average, and a compound carries its elements' errors in proportion.", "In our tests the cohesive energies of Th to Cm missed by up to 1 eV per atom.", "A label such as O1 counts that element's sites, in the structure's order.", "The formation energy is relative to bcc Rb, fcc Au, α-Np and O₂ molecules.", "Our list of phases has no other structure of this formula, so none was compared.", "Neptunium has no stable isotope, so this crystal is radioactive.", "Where empty 5f levels set the gap, that in r²SCAN can be far narrower than a hybrid functional's, and we haven't tested it against measurement.", "With spin–orbit coupling a gap in r²SCAN is usually too narrow, so it needn't be nearer the real one than the gap without."], "values": {"formation_energy_eV_per_atom": -1.92, "energy_above_hull_meV_per_atom": 21, "cohesive_energy_eV_per_atom": 4.55, "band_gap_eV": 0.78, "gap_is_direct": false, "least_direct_gap_eV": 0.8, "density_g_per_cm3": 7.05, "volume_Å3_per_atom": 16.51, "magnetic_order": "none", "formation_energy_with_spin_orbit_eV_per_atom": -1.966, "band_gap_with_spin_orbit_eV": 0.64, "least_direct_gap_with_spin_orbit_eV": 0.64, "dimensions_of_bonding": 3, "is_polar": false, "nearest_neighbours_Å": {"Np–O": 1.85, "Au–O": 1.98, "Rb–O": 2.95}, "neighbours": {"Rb": "12 O (4 at 2.95 and 8 at 3.22 Å) [distorted RbO₁₂ cuboctahedron]", "Au": "4 O at 1.98 Å [AuO₄ square]", "Np": "6 O (2 at 1.85 and 4 at 2.10 Å, the nearest two 180° apart) [NpO₆ octahedron, uneven bonds]", "O1": "1 Np at 1.85 Å and 4 Rb at 2.95 Å", "O2": "1 Au at 1.98 Å, 1 Np at 2.10 Å and 4 Rb at 3.22 Å"}, "shortest_distances_of_other_pairs_Å": {"Rb–Au": 3.81, "Rb–Np": 3.81}, "lowest_mixture_of_other_formulas": [{"formula": "Rb2Np2O7", "space_group": "Imma", "share_of_atoms": 0.55, "formation_energy_eV_per_atom": -2.879, "structure_is_by_analogy": true}, {"formula": "RbAuO2", "space_group": "Cmcm", "share_of_atoms": 0.4, "formation_energy_eV_per_atom": -0.89, "structure_is_from": "the Materials Project"}, {"formula": "O2", "space_group": "C2/m", "share_of_atoms": 0.05, "formation_energy_eV_per_atom": -0.028, "structure_is_from": "the Materials Project"}], "energy_above_that_mixture_meV_per_atom": 21}, "structure": {"cell": {"a": 5.761, "c": 9.951}, "sites": [["Rb", "4d", 0, 0.5, 0.25], ["Au", "2a", 0, 0, 0], ["Np", "2b", 0, 0, 0.5], ["O", "4e", 0, 0, 0.3143], ["O", "8h", 0.2426, 0.2426, 0]], "relaxed_in": "r²SCAN", "before_relaxation": {"source": "a calculated one from the Alexandria database", "space_group": "I4/mmm", "cell": {"a": 5.808, "c": 10.376}, "sites": [["Rb", "4d", 0, 0.5, 0.25], ["Au", "2a", 0, 0, 0], ["Np", "2b", 0, 0, 0.5], ["O", "4e", 0, 0, 0.3182], ["O", "8h", 0.2445, 0.2445, 0]]}}, "notes_on_the_results": {"notes": ["Through its 4 O, Au shares corners with 4 Np. Through its 6 O, Np shares corners with 4 Au. That count leaves out Rb.", "No moments survive from a start with parallel spins.", "The band gap is indirect, from the zone-boundary point k = (0.5, 0.5, 0) to Γ. The least direct gap lies at the zone-boundary point k = (0.5, 0.5, 0). Here k is in the reciprocal axes of the conventional cell.", "Spin–orbit coupling changes the gap by at most a third, and on average narrows the direct gaps by under a third of the least one, so the bands are taken not to be inverted by it."]}, "run_times": {"relaxation_and_ground_state": ["The learned potential PET-OMat, first guess at the structure, which DFT may not use (10 atoms): 11 s on 4 vCPUs (AMD EPYC).", "r²SCAN single point, 4 runs (10 atoms): from 10 s (75 k-points) to 29 s (75 k-points, spin-polarised) on 4 vCPUs (Intel Xeon), summing to 76 s.", "r²SCAN single point (10 atoms, 75 k-points, spin-polarised): 13 s on 16 vCPUs (Intel Xeon).", "r²SCAN relaxation (10 atoms, 5×5×5 k-mesh, 7 steps): 49 s on 4 vCPUs (Intel Xeon).", "r²SCAN single point with band energies, 2 runs (10 atoms, 128 k-points): 15 s (bands at 7 k-points) and 25 s (bands at 91 k-points) on 4 vCPUs (Intel Xeon).", "r²SCAN+SOC single point with band energies (10 atoms, 75 k-points, bands at 9 k-points): 65 s on 4 vCPUs (Intel Xeon).", "r²SCAN+SOC single point with band energies (10 atoms, 75 k-points, with a search for the band edges over many further k-points): 1.9 min on 16 vCPUs (Intel Xeon).", "Together these used 50 vCPU-minutes."]}}